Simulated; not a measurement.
{"formula": "RbAcAu2Sb2", "space_group": "P-3m1", "property": "Mössbauer parameters", "of": {"nucleus": "197Au"}, "method": {"name": "r²SCAN+rVV10", "program": "dft", "known_error": "Those of linear gold(I) were 11 to 38% too small, and those of square-planar gold(III) up to 1.9 mm/s off, most of all where the measured one is near zero."}, "notes": ["Spin–orbit coupling is left out, which can move the gradients at and beside Au and Sb. In our tests it moved some heavy elements' by next to nothing, and Bi's in Bi₂Se₃ by over half.", "The line was fitted to shifts from −1.47 to +2.45 mm/s, so one outside that range may be further off."], "structure": {"cell": {"a": 4.728, "c": 9.601}, "sites": [["Rb", "1a", 0, 0, 0], ["Ac", "1b", 0, 0, 0.5], ["Au", "2d", "1/3", "2/3", 0.2888], ["Sb", "2d", "1/3", "2/3", 0.7294]], "relaxed_in": "r²SCAN+rVV10", "starting_structure": "a calculated one from the Alexandria database"}, "values": {"sites": {"Au": {"isomer_shift_mm_per_s": null, "quadrupole_splitting_mm_per_s": 4.25, "Vzz_1e21_V_per_m2": 40.0, "asymmetry": 0, "Vzz_axis": "along c"}}}, "ground_state": {"method": "r²SCAN+rVV10", "program": "dft", "energy_above_hull_meV_per_atom": 0, "magnetic_order": "none"}, "notes_on_the_results": {"notes": ["The parameters are for atoms at rest. Velocities are for the γ ray of 77.3 keV. The splitting has the sign of eQVzz, for the ground level's tabulated quadrupole moment Q of +547 mb (Stone, IAEA, INDC(NDS)-0833, 2021).", "At Au the isomer shift comes out as +3.25 mm/s.", "By Löwdin's projections in the DFT code, Au's d orbitals hold 9.67 electrons, and dxy + dx²−y² − (dxz + dyz)/2 − dz² is −0.06, with z along the axis of Vzz. These counts move charge from anions to cations, so they compare only between sites with like neighbours, and to about 0.03 electron. A positive imbalance makes Vzz more positive, but uneven p orbitals, which aren't counted, often outweigh it.", "The isomer shift is against a source in Pt, from the density at the nucleus by a straight line that is fitted to the measured shifts of 12 sites. It misses those by nearly a fifth of their range, so the shift isn't given as a value."]}, "run_times": {"this_property": ["r²SCAN+rVV10 single point with electric field gradients (6 atoms, 2,601 k-points): 45 s on 4 vCPUs (Intel Xeon).", "r²SCAN+rVV10 single point with electric field gradients on a coarser k-mesh as a check (6 atoms, 1,125 k-points): 19 s on 4 vCPUs (Intel Xeon).", "r²SCAN+rVV10 single point (6 atoms, 540 k-points): 41 s on 4 vCPUs (Intel Xeon).", "Together these used 7.0 vCPU-minutes."]}}